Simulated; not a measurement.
{"material": "amorphous Ge₅₀Ga₁₆S₃₄", "nominal_atomic_percent": {"Ga": 16.0, "Ge": 50.0, "S": 34.0}, "how_its_cells_were_made": "A learned potential (a NEP) cooled 6 melts of about 100 atoms (starting temperature 1200 K) at 0.7 K/ps, under 0.3 GPa, and another, PET-MAD, annealed them. VASP, in r²SCAN+rVV10 without spin, then relaxed each glass's atoms and volume at 0 K. The melts were cooled under a load, which was chosen to bring six trial glasses near their measured densities. So fast a quench leaves more disorder than a real glass has, and the composition may really crystallise or unmix.", "cell": "Number 2 of 6. One cell's values scatter about the glass's.", "atoms_in_the_cell": {"Ga": 16, "Ge": 50, "S": 34}, "structure": {"method": "A learned potential's quench, last relaxed in r²SCAN+rVV10 by our DFT code.", "cubic_cell_side_angstrom": 13.122, "positions_angstrom": {"Ga": [[6.3, 3.07, 6.15], [8.11, 3.3, 10.35], [7.36, 10.45, 10.1], [6.62, 2.4, 2.34], [3.93, 11.3, 9.1], [7.6, 12.61, 0.37], [10.6, 0.86, 8.25], [10.76, 8.75, 5.92], [9.14, 9.51, 12.32], [2.43, 5.8, 0.77], [3.12, 2.96, 3.64], [12.08, 6.68, 8.59], [4.74, 4.69, 8.96], [3.33, 1.72, 7.6], [8.53, 6.61, 7.97], [11.08, 10.39, 9.47]], "Ge": [[8.44, 6.06, 0.08], [12.64, 13.0, 4.34], [6.77, 8.32, 4.91], [3.06, 11.9, 12.73], [4.03, 9.49, 0.06], [6.47, 7.68, 0.53], [11.31, 4.36, 8.23], [5.86, 3.52, 0.32], [11.1, 1.94, 11.53], [8.71, 2.71, 5.42], [1.94, 10.21, 4.39], [2.8, 12.96, 1.8], [12.89, 2.22, 5.11], [0.39, 13.02, 2.09], [0.68, 6.85, 10.33], [0.76, 9.28, 2.37], [13.0, 3.69, 3.08], [10.47, 6.25, 11.66], [11.79, 5.53, 1.99], [2.64, 7.97, 5.18], [9.64, 10.24, 7.49], [6.31, 12.26, 4.53], [2.42, 3.01, 11.07], [12.69, 2.1, 1.25], [9.36, 5.4, 2.32], [3.99, 8.32, 7.26], [10.93, 2.63, 6.61], [1.82, 0.56, 11.09], [10.56, 8.74, 3.56], [10.28, 12.78, 3.65], [12.55, 12.96, 11.15], [12.59, 7.43, 3.3], [8.5, 0.25, 5.19], [12.66, 9.07, 10.99], [8.81, 3.13, 3.0], [5.39, 12.9, 12.17], [4.66, 8.01, 3.7], [1.03, 5.0, 12.02], [10.36, 10.78, 2.28], [6.49, 7.79, 7.34], [2.91, 7.7, 9.43], [12.55, 10.99, 1.19], [4.88, 5.78, 0.46], [4.79, 2.25, 11.7], [11.92, 4.23, 12.84], [0.55, 6.47, 5.41], [10.38, 1.54, 2.07], [3.84, 11.62, 3.66], [8.73, 7.15, 3.93], [0.51, 10.97, 12.16]], "S": [[9.22, 1.31, 10.13], [2.68, 3.6, 8.8], [2.09, 2.02, 5.53], [9.06, 12.48, 7.23], [9.79, 6.51, 5.96], [4.52, 6.39, 10.41], [4.81, 9.93, 2.37], [12.37, 3.06, 9.67], [12.2, 12.44, 8.91], [8.04, 3.82, 12.59], [2.95, 9.73, 10.42], [8.89, 4.41, 8.55], [9.37, 11.27, 10.92], [7.6, 10.37, 4.54], [5.41, 5.07, 6.86], [9.59, 0.59, 0.16], [5.94, 2.88, 9.79], [5.36, 1.15, 6.95], [8.38, 10.43, 1.15], [3.14, 2.04, 1.55], [1.92, 4.87, 3.1], [5.32, 3.18, 4.05], [4.17, 10.55, 7.03], [11.09, 8.32, 12.65], [6.43, 0.09, 2.3], [0.4, 11.34, 5.62], [5.51, 6.21, 2.69], [2.45, 13.1, 8.89], [2.09, 8.24, 0.79], [7.31, 8.55, 11.33], [5.88, 12.21, 9.99], [10.04, 7.56, 9.43], [7.38, 9.95, 7.88], [12.76, 8.2, 6.99]]}}, "density": {"method": "The volume that VASP's r²SCAN+rVV10 gave after the learned potential's quench.", "known_error": "It was about 4% under the measured density in 32 chalcogenide glasses and films.", "g_per_cm3": 4.29}, "thermal_conductivity": {"method": "Calculated by the harmonic theory of Allen and Feldman, in r²SCAN+rVV10 without spin, by our plane-wave PAW DFT code. That relaxed the cell's atoms again at its volume, to 0.003 eV/Å, and found its force constants by perturbation theory, at 420 eV and Γ. They were interpolated to 4×4×4 wavevectors. The long-ranged forces of the Born charges are left out in this cell, where the filled and empty levels at that k-point, which may be a defect's, lie within 0.5 eV, and the levels there are smeared by 0.05 eV. A mode's diffusivity sums its couplings to the others by the heat flux, and we gave that sum's delta function a Gaussian's standard deviation of 0.61 meV, which is four spacings of the lower half of the modes. The modes have Bose–Einstein statistics, and the structure is frozen at every temperature. Anharmonicity, the long free paths of sound waves, any electrons' heat and a film's interfaces are left out.", "known_error": "It usually reads low, and it failed its check on changes. For about 35 chalcogenide glasses and films at room temperature, it gave a median of about 0.75 of the measured value, and 0.6 to 1.15 for eight in ten. Most bulk selenides read about 0.7, as did Ge₂Sb₂Te₅, the best-measured film, while one laboratory's films and two Te-rich glasses mostly read high. It followed the changes among bulk Ge–Ga–Se glasses, but among like tellurides it did worse than assuming none. Other temperatures are unchecked, and many such glasses soften or crystallise below 600 K.", "at_300_k_w_per_m_k": 0.318, "along_x_y_and_z_at_300_k_w_per_m_k": [0.332, 0.328, 0.295], "by_temperature_w_per_m_k": {"100 K": 0.26, "150 K": 0.292, "200 K": 0.306, "250 K": 0.314, "300 K": 0.318, "400 K": 0.323, "500 K": 0.325, "600 K": 0.326}}, "run_times": ["r²SCAN+rVV10 relaxation, perturbation theory and Allen–Feldman sums in our DFT code (100 atoms): 628 s on 16 vCPUs (AMD EPYC)."]}